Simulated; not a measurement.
{"formula": "KLaSi(CN2)4", "space_group": "P2_12_12", "property": "band gap", "method": {"name": "HSE06, without phonons or spin–orbit coupling, but for the values that name the coupling", "program": "dft"}, "notes": ["Coordinates of k are in the reciprocal axes of the conventional cell."], "values": {"band_gap_eV": 5.23, "gap_type": "indirect", "valence_top_at": "Γ", "conduction_bottom_at": "zone-boundary point k = (0, 0.5, 0.5)", "least_direct_gap_eV": 5.29, "least_direct_gap_at": "Γ", "band_gap_with_spin_orbit_eV": 5.22}, "structure": {"cell": {"a": 7.581, "b": 9.511, "c": 6.901}, "sites": [["K", "2a", 0, 0, 0.0812], ["La", "2b", 0, 0.5, 0.7409], ["Si", "2b", 0, 0.5, 0.2473], ["C", "4c", 0.1709, 0.2707, 0.3643], ["C", "4c", 0.2141, 0.7, 0.1258], ["N", "4c", 0.0999, 0.3873, 0.4059], ["N", "4c", 0.1365, 0.5858, 0.0873], ["N", "4c", 0.2106, 0.3073, 0.8462], ["N", "4c", 0.2364, 0.1604, 0.3291]], "relaxed_in": "r²SCAN", "starting_structure": "a calculated one from the Materials Project"}, "ground_state": {"method": "r²SCAN", "program": "dft", "energy_above_hull_meV_per_atom": 27, "band_gap_eV": 4.29, "magnetic_order": "none"}, "notes_on_the_results": {"notes": ["The gap with spin–orbit coupling is HSE06's, less the 0.01 eV that the coupling takes from the gap in r²SCAN on this structure."], "on_the_method": {"known_error": "In our tests on crystals other than halides to which it gave 4 to 6 eV, HSE06 missed 14 measured band gaps by 0.4 eV on average, nearly always too narrow, and 28 edges of absorption by as much, either way."}}, "run_times": {"this_property": ["HSE06 single point with band energies (30 atoms, 18 k-points, bands at 7 k-points): 52 s on 16 vCPUs (AMD EPYC).", "r²SCAN+SOC single point with band energies (30 atoms, 24 k-points, with a search for the band edges over many further k-points): 2.2 min on 16 vCPUs (AMD EPYC).", "Together these used 50 vCPU-minutes.", "Of these, the runs added for a study of the band edges with spin–orbit coupling (methods run: r²SCAN+SOC) used 36 vCPU-minutes.", "A calculation may also rest on runs that weren't added for it."]}}